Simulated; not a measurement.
{"formula": "NbFe4In", "space_group": "F-43m", "property": "magnetic ground state among collinear orders", "method": {"name": "r²SCAN", "program": "dft", "known_error": "On metals of V to Ni other than oxides and halides in our tests, it told rightly whether a magnet has a net moment or is an antiferromagnet in 82 of 96, made strong magnets' net moments 14% too large on average, and gave moments to 13 of 22 that have no magnetic order. Its competing phases and elements may have used any of our builds. Put on one zero, their energies agreed within 0.13 meV per atom in nine of ten, but about one magnetic run in fifty ended in another state."}, "notes": ["The moments are spins alone, and a site's is that within a sphere whose radius is about 0.4 of its atom's shortest bond.", "The polarisation is averaged over about 0.1 eV.", "Moments that are too large can reverse the polarisation's sign, as they do in iron.", "r²SCAN puts the magnetic metals Cr, Fe and Co too low in energy beside many of their compounds, so one that has been made can seem unstable, most of all where that element is among its competing phases.", "In our tests r²SCAN made most magnetic metals' net moments too large, a few by over half. A weak moment can be several times too large, and even a large one may not be real."], "caution": "Some of these results are doubtful; see the notes after them.", "values": {"magnetic_order": "ferrimagnetic", "kind_of_order_is_decided_in_this_method": true, "net_moment_μB_per_formula_unit": 8.07, "magnetisation_T": 1.12, "site_moments_μB": {"Nb": -1.1, "Fe": 2.52, "In": -0.07}, "spin_polarisation_at_fermi_level_percent": 23, "list_of_orders": [{"order": "the ground state's order (spins opposed in none of the Fe–Fe pairs at 2.46 Å and all of the Fe–Nb pairs at 2.88 Å)", "energy_meV_per_magnetic_atom": 0}, {"order": "spins opposed in 1/4 of the Fe–Fe pairs at 2.46 Å and 3/4 of the Fe–Nb pairs at 2.88 Å (0.5 μB on Nb)", "energy_meV_per_magnetic_atom": 116}, {"order": "spins opposed in 1/4 of the Fe–Fe pairs at 2.46 Å (no moment on Nb)", "energy_meV_per_magnetic_atom": 131}]}, "structure": {"cell": {"a": 6.946}, "sites": [["Nb", "4a", 0, 0, 0], ["Fe", "16e", 0.6252, 0.6252, 0.6252], ["In", "4c", 0.25, 0.25, 0.25]], "relaxed_in": "r²SCAN", "starting_structure": "a calculated one from the Alexandria database"}, "ground_state": {"method": "r²SCAN", "program": "dft", "energy_above_hull_meV_per_atom": 25}, "notes_on_the_results": {"notes": ["By their coarse meshes of k-points, the list's energies can be several meV off.", "This is the lowest state found from 12 collinear starts. The list's distances and energies, per Fe, are from rougher runs with fewer k-points, on the structure relaxed from parallel spins. Some spins of a parallel start turned over by themselves, so there is no relaxed parallel state to compare with. The list leaves out further states, from +176 up."]}}